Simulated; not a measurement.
{"formula": "TlCuPdCl5", "space_group": "C2/c", "property": "plasma frequency and Fermi velocity", "method": {"name": "r²SCAN+U+rVV10 (U = 3 eV on Cu)", "program": "The DFT code and BoltzTraP2 26.3.1", "known_error": "In our tests on 28 metals, its plasma frequencies missed the measured ones by 13% in the median and were mostly too high, most of all in the magnets Fe and FeSn, at 1.7 and 2.6 times the measured."}, "notes": ["BoltzTraP2 interpolated the bands from 9150 irreducible k-points. The sums over the Fermi surface are at 300 K, without spin–orbit coupling. The plasma frequency is Drude's, unscreened. All electrons are taken to have one mean free path λ, which isn't calculated. Correlations that make electrons heavier are left out."], "caution": "The crystal's structure or ground state is in some doubt; see the notes after the results.", "structure": {"cell": {"a": 8.232, "b": 10.664, "c": 9.545, "beta": 111.82}, "sites": [["Tl", "4e", 0, 0.3423, 0.25], ["Cu", "4e", 0, 0.7027, 0.25], ["Pd", "4a", 0, 0, 0], ["Cl", "4e", 0, 0.0499, 0.25], ["Cl", "8f", 0.099, 0.206, 0.583], ["Cl", "8f", 0.206, 0.4221, 0.9326]], "relaxed_in": "r²SCAN+U+rVV10 (U = 3 eV on Cu)", "starting_structure": "a calculated one from the Alexandria database"}, "values": {"plasma_frequency_eV": 1.65, "rms_fermi_velocity_1e5_m_per_s": 3.66, "resistivity_times_mean_free_path_1e-16_ohm_m2": 78.0, "lowest_plasma_frequency_eV": 0.71, "highest_plasma_frequency_eV": 2.6, "resistivity_times_mean_free_path_along_best_axis_1e-16_ohm_m2": 38.0, "resistivity_times_mean_free_path_along_worst_axis_1e-16_ohm_m2": 221}, "ground_state": {"method": "r²SCAN+U+rVV10", "program": "dft", "energy_above_hull_meV_per_atom": 61, "magnetic_order": "none"}, "notes_on_the_results": {"notes": ["The plasma frequency is 2.60 eV at 2° from c, 0.95 at 2° from the normal to the bc plane and 0.71 along b, with a root mean square of 1.65. On their own k-mesh, these sums have 0.19 states per eV and atom at the Fermi level.", "The resistivity times λ is 38.0 × 10⁻¹⁶ Ω m² at 5° from c, 131 at 5° from the normal to the bc plane and 221 along b, with a harmonic mean of 78.0.", "The remaining notes are on the crystal's structure and ground state.", "The crystal comes out as a metal with its U, which suits insulators: a U favours moments, and an order of charges or orbitals that would open a gap can be missed."]}, "run_times": {"this_property": ["r²SCAN+U+rVV10 single point with band energies, 24 runs (16 atoms, 240 k-points): from 28 s (bands at 72 k-points) to 2.1 min (bands at 915 k-points) on 16 vCPUs, summing to 28 min.", "BoltzTraP2, band interpolation and Boltzmann transport, 5 runs (16 atoms, 4 bands): from 2 s (72 irreducible k-points) to 61 s (3,161 irreducible k-points) on 4 vCPUs (Intel Xeon), summing to 79 s.", "BoltzTraP2, band interpolation and Boltzmann transport (16 atoms, 4 bands, 9,150 irreducible k-points): 3.3 min on 32 vCPUs (Intel Xeon).", "Together these used 9.2 vCPU-hours."]}}